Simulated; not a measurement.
{"formula": "ZnMn3O10", "space_group": "P1", "property": "surface energy and band edges", "of": {"face": "(0 0 1)", "terminations": ["6 O, with Zn at 2.04 Å beneath it as cut", "Zn, with 7 O at 0.55 Å beneath it as cut"]}, "method": {"name": "r²SCAN+U+rVV10 (U = 1.7 eV on Mn) on a slab", "program": "dft"}, "notes": ["The cut breaks 2.0 Zn–O (2.42 Å) bonds per nm², besides 2.0 Zn–O (2.65 Å) contacts, for the two new faces together.", "The slab's two sides differ, so its energy and stress are their means, and any pair of numbers is in the order of the terminations.", "With a U, the d or f electrons at a face may have several states, and no other was sought.", "The slab is bare and stoichiometric. A learned potential (PET-OMat) chose its cut.", "The remaining notes are on the crystal's structure and ground state.", "In our tests on oxides, the gap in r²SCAN with a U missed measured ones by 0.5 eV on average, and was about as often too wide as too narrow.", "r²SCAN+U+rVV10 can choose the wrong magnetic order, or give one to a crystal that really has none."], "caution": "Some of these results are doubtful; see the notes after them.", "structure": {"cell": {"a": 7.564, "b": 7.569, "c": 7.898, "alpha": 66.35, "beta": 84.08, "gamma": 60.12}, "sites": [["Zn", "1a", 0, 0, 0], ["Zn", "1a", 0.0613, 0.7895, 0.432], ["Mn", "1a", 0.1736, 0.1791, 0.2162], ["Mn", "1a", 0.3163, 0.4668, 0.2145], ["Mn", "1a", 0.4589, 0.7516, 0.2154], ["Mn", "1a", 0.6029, 0.0371, 0.2156], ["Mn", "1a", 0.7452, 0.3234, 0.2141], ["Mn", "1a", 0.8884, 0.61, 0.2141], ["O", "1a", 0.0618, 0.3973, 0.716], ["O", "1a", 0.0653, 0.7035, 0.0684], ["O", "1a", 0.1444, 0.3565, 0.3483], ["O", "1a", 0.2201, 0.016, 0.0725], ["O", "1a", 0.2604, 0.6656, 0.7101], ["O", "1a", 0.3124, 0.6143, 0.3594], ["O", "1a", 0.3466, 0.2904, 0.0842], ["O", "1a", 0.427, 0.9247, 0.3499], ["O", "1a", 0.4452, 0.5632, 0.7214], ["O", "1a", 0.4866, 0.5822, 0.0806], ["O", "1a", 0.5742, 0.2089, 0.348], ["O", "1a", 0.6346, 0.8639, 0.0817], ["O", "1a", 0.7157, 0.4976, 0.3459], ["O", "1a", 0.7481, 0.175, 0.0695], ["O", "1a", 0.7816, 0.051, 0.7244], ["O", "1a", 0.8129, 0.8878, 0.7058], ["O", "1a", 0.8429, 0.7713, 0.3596], ["O", "1a", 0.9176, 0.4333, 0.0807], ["O", "1a", 0.9707, 0.3049, 0.7151], ["O", "1a", 0.996, 0.0871, 0.3607]], "relaxed_in": "r²SCAN+U+rVV10 (U = 1.7 eV on Mn)", "starting_structure": "a calculated one from the Alexandria database", "slab": {"atoms": 84, "thickness_A": 21.5, "surface_cell": {"a": 7.56, "b": 7.57, "gamma": 119.9}}}, "values": {"mean_surface_energy_J_per_m2": null, "ionisation_energy_eV": null, "electron_affinity_eV": null}, "ground_state": {"method": "r²SCAN+U+rVV10", "program": "dft", "energy_above_hull_meV_per_atom": 77, "magnetic_order": "ferromagnetic"}, "notes_on_the_results": {"notes": ["As cut, the slab has an electric field inside, from a polar cut or from charge that passes between its sides, and it wasn't relaxed. Another termination of this face needn't have one. Such a field tilts a slab's levels, and makes its energy depend on its thickness. So its figures are unreliable, and none is given as a value.", "The remaining notes are on the crystal's structure and ground state.", "The crystal's relaxation moved far from the starting structure.", "The crystal's relaxation began in space group R-3 with 28 atoms in the primitive cell, and didn't keep that symmetry.", "The crystal holds O₂ or O₃ units that are hardly reduced. They gain from oxygen's fitted energy without having reacted, so it looks more stable than it is."], "on_the_method": {"known_error": "None applies, since it gives no value."}}, "run_times": {"this_property": ["The learned potential PET-OMat, first guess at the structure, which DFT may not use (28 atoms): 27 s on 4 vCPUs (Intel Xeon).", "The learned potential PET-OMat, screening and relaxations of candidate slabs, 3 runs: from 3.4 min (at most 96 atoms, 1 face) to 11 min (at most 96 atoms, 12 faces) on 16 vCPUs (Intel Xeon), summing to 22 min.", "r²SCAN+U+rVV10 single point, 5 runs (spin-polarised): from 31 s (28 atoms, 36 k-points) to 4.4 min (140 atoms, 6 k-points, cell with vacuum) on 16 vCPUs (Intel Xeon), summing to 10 min.", "r²SCAN+U+rVV10 single point with band energies (28 atoms, 3×3×3 k-mesh, bands at 1 k-point, spin-polarised): 23 s on 16 vCPUs (Intel Xeon).", "HSE06 single point with band energies (28 atoms, 3×3×3 k-mesh, bands at 4 k-points, spin-polarised): 2.0 min on 16 vCPUs (Intel Xeon).", "Together these used 9.4 vCPU-hours.", "These runs were for 3 cuts of its faces together."]}}